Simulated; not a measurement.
{"formula": "C17H17ClN2O2", "space_group": "Pc", "property": "electric field gradients and quadrupole couplings", "method": {"name": "r²SCAN+rVV10", "program": "dft", "known_error": "In our tests on 74 crystals, 83 quadrupole couplings of various elements lay typically 10% from the measured ones, and within 25% four times in five, though small ones can be far off."}, "notes": ["The gradients are for atoms at rest. Vzz is the tensor's principal value of largest size. A coupling is the size of eQVzz/h, for the isotope's tabulated quadrupole moment Q (Stone, IAEA, INDC(NDS)-0833, 2021). A site's number counts its element's sites in the structure's order.", "Our tests had no ²H, and no ¹⁴N in a molecule. Where water or a CH₃, NH₃ or NH₄ group turns, a measured coupling is an average, and can be far smaller.", "The remaining notes are on the crystal's structure and ground state.", "In a crystal of molecules, the gap in r²SCAN+rVV10 was typically 35 to 45% narrower than by G₀W₀ in our tests."], "caution": "Some of these results are doubtful; see the notes after them.", "structure": {"cell": {"a": 17.599, "b": 6.815, "c": 6.089, "beta": 96.69}, "sites": [["C", "2a", 0, 0.1574, 0], ["C", "2a", 0.0144, 0.3175, 0.1717], ["C", "2a", 0.2355, 0.2864, 0.0492], ["C", "2a", 0.2456, 0.2169, 0.8391], ["C", "2a", 0.2988, 0.3214, 0.2017], ["C", "2a", 0.3177, 0.1836, 0.7797], ["C", "2a", 0.3725, 0.288, 0.1466], ["C", "2a", 0.3824, 0.2206, 0.9314], ["C", "2a", 0.4575, 0.2006, 0.8626], ["C", "2a", 0.5904, 0.2364, 0.9286], ["C", "2a", 0.6036, 0.317, 0.7252], ["C", "2a", 0.6527, 0.1679, 0.072], ["C", "2a", 0.6772, 0.3246, 0.6651], ["C", "2a", 0.7254, 0.1716, 1.0089], ["C", "2a", 0.7396, 0.25, 0.8041], ["C", "2a", 0.8179, 0.2531, 0.7422], ["C", "2a", 0.8355, 0.3071, 0.5161], ["H", "2a", 0.0315, 0.4543, 0.0979], ["H", "2a", 0.0507, 0.1298, 0.9171], ["H", "2a", 0.06, 0.2726, 0.299], ["H", "2a", 0.1785, 0.3139, 0.0925], ["H", "2a", 0.2918, 0.3771, 0.3647], ["H", "2a", 0.3252, 0.1315, 0.6154], ["H", "2a", 0.4613, 0.1632, 0.6894], ["H", "2a", 0.4796, 0.2913, 0.2204], ["H", "2a", 0.5563, 0.3793, 0.617], ["H", "2a", 0.6426, 0.1076, 0.2308], ["H", "2a", 0.6855, 0.3919, 0.5085], ["H", "2a", 0.773, 0.1134, 0.1177], ["H", "2a", 0.785, 0.3482, 0.4061], ["H", "2a", 0.863, 0.1825, 0.4441], ["H", "2a", 0.8762, 0.4285, 0.5258], ["H", "2a", 0.9632, 0.3455, 0.2518], ["H", "2a", 0.9821, 0.0208, 0.0724], ["O", "2a", 0.4327, 0.3209, 0.2975], ["O", "2a", 0.9429, 0.213, 0.8228], ["N", "2a", 0.5179, 0.2307, 1.0004], ["N", "2a", 0.8713, 0.205, 0.8966], ["Cl", "2a", 0.1661, 0.1795, 0.6458]], "relaxed_in": "r²SCAN+rVV10", "starting_structure": "a measured one from the Crystallography Open Database"}, "values": {"sites": {"C1": {"Vzz_1e21_V_per_m2": 4.39, "asymmetry": 0.21}, "C2": {"Vzz_1e21_V_per_m2": 0.48, "asymmetry": 0.73}, "C3": {"Vzz_1e21_V_per_m2": 2.9, "asymmetry": 0.21}, "C4": {"Vzz_1e21_V_per_m2": 3.31, "asymmetry": 0.9}, "C5": {"Vzz_1e21_V_per_m2": 2.15, "asymmetry": 0.15}, "C6": {"Vzz_1e21_V_per_m2": 2.67, "asymmetry": 0.04}, "C7": {"Vzz_1e21_V_per_m2": -3.32, "asymmetry": 0.28}, "C8": {"Vzz_1e21_V_per_m2": 1.56, "asymmetry": 0.26}, "C9": {"Vzz_1e21_V_per_m2": 3.6, "asymmetry": 0.23}, "C10": {"Vzz_1e21_V_per_m2": -2.67, "asymmetry": 0.5}, "C11": {"Vzz_1e21_V_per_m2": 2.48, "asymmetry": 0.2}, "C12": {"Vzz_1e21_V_per_m2": 2.86, "asymmetry": 0.22}, "C13": {"Vzz_1e21_V_per_m2": 2.95, "asymmetry": 0.05}, "C14": {"Vzz_1e21_V_per_m2": 3.17, "asymmetry": 0.14}, "C15": {"Vzz_1e21_V_per_m2": 2.48, "asymmetry": 0.45}, "C16": {"Vzz_1e21_V_per_m2": 2.39, "asymmetry": 0.13}, "C17": {"Vzz_1e21_V_per_m2": 0.93, "asymmetry": 0.29}, "H1": {"Vzz_1e21_V_per_m2": 2.8, "asymmetry": 0.02, "isotope": "2H", "quadrupole_coupling_size_MHz": 0.193, "highest_NQR_line_MHz": 0.146}, "H2": {"Vzz_1e21_V_per_m2": 2.7, "asymmetry": 0.08, "isotope": "2H", "quadrupole_coupling_size_MHz": 0.187, "highest_NQR_line_MHz": 0.144}, "H3": {"Vzz_1e21_V_per_m2": 2.84, "asymmetry": 0.02, "isotope": "2H", "quadrupole_coupling_size_MHz": 0.196, "highest_NQR_line_MHz": 0.148}, "H4": {"Vzz_1e21_V_per_m2": 2.87, "asymmetry": 0.06, "isotope": "2H", "quadrupole_coupling_size_MHz": 0.199, "highest_NQR_line_MHz": 0.152}, "H5": {"Vzz_1e21_V_per_m2": 2.87, "asymmetry": 0.06, "isotope": "2H", "quadrupole_coupling_size_MHz": 0.198, "highest_NQR_line_MHz": 0.152}, "H6": {"Vzz_1e21_V_per_m2": 2.83, "asymmetry": 0.07, "isotope": "2H", "quadrupole_coupling_size_MHz": 0.196, "highest_NQR_line_MHz": 0.15}, "H7": {"Vzz_1e21_V_per_m2": 2.6, "asymmetry": 0.07, "isotope": "2H", "quadrupole_coupling_size_MHz": 0.179, "highest_NQR_line_MHz": 0.138}, "H8": {"Vzz_1e21_V_per_m2": 2.16, "asymmetry": 0.26, "isotope": "2H", "quadrupole_coupling_size_MHz": 0.149, "highest_NQR_line_MHz": 0.122}, "H9": {"Vzz_1e21_V_per_m2": 2.85, "asymmetry": 0.07, "isotope": "2H", "quadrupole_coupling_size_MHz": 0.197, "highest_NQR_line_MHz": 0.151}, "H10": {"Vzz_1e21_V_per_m2": 2.84, "asymmetry": 0.06, "isotope": "2H", "quadrupole_coupling_size_MHz": 0.196, "highest_NQR_line_MHz": 0.15}, "H11": {"Vzz_1e21_V_per_m2": 2.87, "asymmetry": 0.07, "isotope": "2H", "quadrupole_coupling_size_MHz": 0.198, "highest_NQR_line_MHz": 0.152}, "H12": {"Vzz_1e21_V_per_m2": 2.87, "asymmetry": 0.04, "isotope": "2H", "quadrupole_coupling_size_MHz": 0.198, "highest_NQR_line_MHz": 0.151}, "H13": {"Vzz_1e21_V_per_m2": 2.88, "asymmetry": 0.04, "isotope": "2H", "quadrupole_coupling_size_MHz": 0.199, "highest_NQR_line_MHz": 0.151}, "H14": {"Vzz_1e21_V_per_m2": 2.74, "asymmetry": 0.02, "isotope": "2H", "quadrupole_coupling_size_MHz": 0.189, "highest_NQR_line_MHz": 0.143}, "H15": {"Vzz_1e21_V_per_m2": 2.78, "asymmetry": 0.04, "isotope": "2H", "quadrupole_coupling_size_MHz": 0.192, "highest_NQR_line_MHz": 0.146}, "H16": {"Vzz_1e21_V_per_m2": 2.82, "asymmetry": 0.01, "isotope": "2H", "quadrupole_coupling_size_MHz": 0.195, "highest_NQR_line_MHz": 0.147}, "H17": {"Vzz_1e21_V_per_m2": 2.61, "asymmetry": 0.08, "isotope": "2H", "quadrupole_coupling_size_MHz": 0.18, "highest_NQR_line_MHz": 0.139}, "O1": {"Vzz_1e21_V_per_m2": 13.3, "asymmetry": 0.43, "isotope": "17O", "quadrupole_coupling_size_MHz": 8.26, "highest_NQR_line_MHz": 2.4}, "O2": {"Vzz_1e21_V_per_m2": 19.6, "asymmetry": 0.86, "isotope": "17O", "quadrupole_coupling_size_MHz": 12.1, "highest_NQR_line_MHz": 3.28}, "N1": {"Vzz_1e21_V_per_m2": -7.32, "asymmetry": 0.05, "isotope": "14N", "quadrupole_coupling_size_MHz": 3.62, "highest_NQR_line_MHz": 2.75}, "N2": {"Vzz_1e21_V_per_m2": -10.9, "asymmetry": 0.76, "isotope": "14N", "quadrupole_coupling_size_MHz": 5.4, "highest_NQR_line_MHz": 5.08}, "Cl": {"Vzz_1e21_V_per_m2": 35.0, "asymmetry": 0.1, "Vzz_axis": "towards a neighbouring C", "isotope": "35Cl", "quadrupole_coupling_size_MHz": 69.1, "highest_NQR_line_MHz": 34.6}}}, "ground_state": {"method": "r²SCAN+rVV10", "program": "dft", "energy_above_hull_meV_per_atom": 260, "magnetic_order": "none"}, "notes_on_the_results": {"notes": ["Among the atoms of Cl, Vzz lies along 2 different directions.", "By Löwdin's projections, Cl's p orbital along the axis of Vzz holds 1.28 electrons, and the two across it 1.94 each on average. These counts move charge from anions to cations, so they compare only between sites with like neighbours, and to about 0.03 electron. In our tests such counts followed large changes of a gradient, but not always those of about 10%.", "Where the asymmetry is near 1, Vzz's sign and axis say little.", "The remaining notes are on the crystal's structure and ground state.", "Its volume ends 8% smaller than in the measured structure from which it began. The calculation leaves out thermal and zero-point expansion."]}, "run_times": {"this_property": ["r²SCAN+rVV10 single point with electric field gradients (78 atoms, 60 k-points): 48 s on 16 vCPUs (Intel Xeon).", "r²SCAN+rVV10 single point (78 atoms, 60 k-points): 70 s on 16 vCPUs (Intel Xeon).", "Together these used 31 vCPU-minutes."]}}